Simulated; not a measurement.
{"formula": "Si2CN4", "space_group": "Aea2", "property": "a dopant's or impurity's charge states, levels and formation energy", "of": {"defect": "Nb on C's site"}, "series": ["Guests on C's site in Si2CN4 (Aea2)", "Nb on C's site in different crystals"], "results": {"r²SCAN": {"method": {"name": "r²SCAN supercell at one k-point, searched from several starting structures in PBEsol, corrected for its size, and set against HSE06's band edges, with the energies of the states that are stable or nearly so from a larger supercell of 168 atoms", "program": "VASP 6.6.1 for the supercells and the alignment of the band edges, and our DFT code for the host's permittivities, gap in HSE06 and competing phases, with our own scripts for the search, the relaxations and the size correction", "known_error": "As it's run here, against 33 measured levels of 4d and 5d metals on a site (21 in Si or Ge), this method was 0.18 eV off on average, or 14% of the gap (35% at worst), and mostly too high, where guessing mid-gap is 26% off. Any that it didn't find in the gap (5) count as at its edge. That passed our mark. As it's run here, 16 levels of single donors were 0.12 eV from measured ones on average, or 39% of their mean depth. It gave no value for 4 more, which may be the harder ones. The tests of the method as it's run here weren't blind: the calculation, and our rules for which values count, were refined after results on those cases had been seen, though nothing was fitted to them. With earlier builds and no larger supercell, a blind test missed our pass mark on 20 donors, whose depths were 0.15 eV from measured ones on average (75% of the mean depth). Formation energies were checked only for 8 interstitial 3d metals in Si, and were 0.43 eV (16%) from measured ones on average, and mostly too low.", "formation_energies": "They are VASP's, all raised by 0.05 eV, which is our DFT code's difference from it on single points at a charge of +1, each with its own elements. That is because VASP's PAW files here are lighter."}, "values": {"host_band_gap_in_HSE06_eV": 5.77, "stable_charges": [2, 1, 0, -1, -2, -3], "transition_levels": [{"charges": "+2/+1", "above_valence_band_eV": 0.6, "below_conduction_band_eV": 5.17}, {"charges": "+1/0", "above_valence_band_eV": 3.23, "below_conduction_band_eV": 2.54}, {"charges": "0/-1", "above_valence_band_eV": 3.33, "below_conduction_band_eV": 2.45}, {"charges": "-1/-2", "above_valence_band_eV": 4.44, "below_conduction_band_eV": 1.33}, {"charges": "-2/-3", "above_valence_band_eV": 4.52, "below_conduction_band_eV": 1.25}], "formation_energy_with_fermi_level_at_valence_band_top_eV": {"+2": 0.52, "+1": 1.12, "0": 4.36, "-1": 7.68, "-2": 12.12, "-3": 16.64, "-4": 23.16, "-5": 28.78}, "formation_energy_with_fermi_level_in_mid_gap_eV": 4.01, "growth_for_these_energies": {"chemical_potentials_from_elements_at_0_K_eV": {"Nb": -2.85, "C": 0.0}, "in_equilibrium_with": ["the phases into which the crystal would decompose, in its place", "elemental C", "solid Nb₃N₅ from the Materials Project"]}, "unpaired_electrons": {"+2": 1, "+1": 0, "0": 1, "-1": 0, "-2": 1, "-3": 0}, "capture_of_a_carrier": {"charge_before": 0, "captures": "hole", "zero_phonon_line_eV": 3.23, "relaxation_energy_eV": 1.71, "mean_phonon_energy_meV": 84, "huang_rhys_factor": 20.2, "classical_barrier_to_nonradiative_capture_eV": 0.34, "emission_peak_if_radiative_eV": 1.53, "emission_width_at_300_K_eV": 0.93}}, "bader_charges": {"method": "Bader's partition of r²SCAN's density in our DFT code, on VASP's structures and spins, in units of e. They are usually much smaller than formal charges.", "by_the_cell's_charge": {"+2": {"guest": 2.36, "atom_that_it_replaces": 1.94, "nearest_neighbours": [{"element": "N", "count": 2, "mean_charge": -1.36, "in_the_perfect_crystal": -1.81}]}, "+1": {"guest": 2.28, "atom_that_it_replaces": 1.94, "nearest_neighbours": [{"element": "N", "count": 2, "mean_charge": -1.6, "in_the_perfect_crystal": -1.81}]}, "0": {"guest": 2.25, "atom_that_it_replaces": 1.94, "nearest_neighbours": [{"element": "N", "count": 2, "mean_charge": -1.68, "in_the_perfect_crystal": -1.81}]}, "−1": {"guest": 2.26, "atom_that_it_replaces": 1.94, "nearest_neighbours": [{"element": "C", "count": 1, "mean_charge": 0.88, "in_the_perfect_crystal": 1.94}, {"element": "N", "count": 2, "mean_charge": -1.76, "in_the_perfect_crystal": -1.81}]}, "−2": {"guest": 2.26, "atom_that_it_replaces": 1.94, "nearest_neighbours": [{"element": "C", "count": 1, "mean_charge": 0.87, "in_the_perfect_crystal": 1.94}, {"element": "N", "count": 2, "mean_charge": -1.81, "in_the_perfect_crystal": -1.81}]}, "−3": {"guest": 2.22, "atom_that_it_replaces": 1.94, "nearest_neighbours": [{"element": "C", "count": 1, "mean_charge": 0.86, "in_the_perfect_crystal": 1.94}, {"element": "N", "count": 2, "mean_charge": -1.84, "in_the_perfect_crystal": -1.81}]}}}, "second_code": {"method": "Our DFT code repeated the stable states in r²SCAN as single points on VASP's structures and spins, with its own PAW files and its own energies of the elements. It then searched each for a lower electronic state, with the spin free and the atoms held. The structures, the band edges, any change in a larger supercell and any hydrogen-like estimate are taken from the first calculation, so those aren't checked.", "levels_above_valence_band": {"(+2/+1)": {"VASP_eV": 0.6, "dft_eV": 0.6, "difference_as_percent_of_the_gap": -0.1}, "(+1/0)": {"VASP_eV": 3.23, "dft_eV": 3.27, "difference_as_percent_of_the_gap": 0.6}, "(0/−1)": {"VASP_eV": 3.33, "dft_eV": 3.33, "difference_as_percent_of_the_gap": 0.1}, "(−1/−2)": {"VASP_eV": 4.44, "dft_eV": 4.47, "difference_as_percent_of_the_gap": 0.6}, "(−2/−3)": {"VASP_eV": 4.52, "dft_eV": 4.5, "difference_as_percent_of_the_gap": -0.4}}, "formation_energy_from_the_elements_in_mid_gap": {"VASP_eV": 1.11, "dft_eV": 1.16, "difference_as_percent": 4.2}, "search_by_charge": {"+2": "It found no state more than 0.05 eV lower.", "+1": "It found no state more than 0.05 eV lower.", "0": "It found no state more than 0.05 eV lower.", "−1": "It found no state more than 0.05 eV lower.", "−2": "It found no state more than 0.05 eV lower.", "−3": "It found no state more than 0.05 eV lower."}}, "g0w0": {"method": "Our DFT code ran G₀W₀ from r²SCAN, without spin–orbit coupling, on the host's own cell, with a k-mesh of 3×3×3, and on the defect's closed shells, with the supercell's 84 sites and one k-point. A closed shell's quasiparticle gives the level with the atoms held, and our own code corrects that for the cell's size, taking its charge as a point. VASP's energy of the relaxation that follows is added where an electron leaves, and subtracted where one arrives. A level that takes several electrons at once is the mean of its steps. These levels weren't converged in the cell's size or checked against measurements, and a d or f level can depend strongly on the functional from which G₀W₀ starts.", "host's_gap_eV": 7.07, "levels": {"(+2/+1)": {"r²SCAN's_level_as_percent_of_HSE06's_gap": 10, "G₀W₀'s_level_above_its_valence_band_eV": 0.74, "as_percent_of_its_gap": 10, "steps": [{"from_charge": 1, "to_charge": 2, "G₀W₀'s_level_with_the_atoms_held_eV": -0.03, "r²SCAN's_relaxation_energy_eV": 0.7, "change_in_a_larger_supercell_eV": 0.07}]}, "(+1/0)": {"r²SCAN's_level_as_percent_of_HSE06's_gap": 56, "G₀W₀'s_level_above_its_valence_band_eV": 3.78, "as_percent_of_its_gap": 53, "steps": [{"from_charge": 1, "to_charge": 0, "G₀W₀'s_level_with_the_atoms_held_eV": 4.9, "r²SCAN's_relaxation_energy_eV": 1.14, "change_in_a_larger_supercell_eV": 0.02}]}, "(0/−1)": {"r²SCAN's_level_as_percent_of_HSE06's_gap": 58, "G₀W₀'s_level_above_its_valence_band_eV": 3.97, "as_percent_of_its_gap": 56, "steps": [{"from_charge": -1, "to_charge": 0, "G₀W₀'s_level_with_the_atoms_held_eV": 3.0, "r²SCAN's_relaxation_energy_eV": 0.95, "change_in_a_larger_supercell_eV": 0.02}]}, "(−1/−2)": {"r²SCAN's_level_as_percent_of_HSE06's_gap": 77, "G₀W₀'s_level_above_its_valence_band_eV": 5.23, "as_percent_of_its_gap": 74, "steps": [{"from_charge": -1, "to_charge": -2, "G₀W₀'s_level_with_the_atoms_held_eV": 6.58, "r²SCAN's_relaxation_energy_eV": 1.32, "change_in_a_larger_supercell_eV": -0.03}]}, "(−2/−3)": {"r²SCAN's_level_as_percent_of_HSE06's_gap": 78, "G₀W₀'s_level_above_its_valence_band_eV": 5.13, "as_percent_of_its_gap": 73, "steps": [{"from_charge": -3, "to_charge": -2, "G₀W₀'s_level_with_the_atoms_held_eV": 4.36, "r²SCAN's_relaxation_energy_eV": 0.77, "change_in_a_larger_supercell_eV": 0.01}]}}}}, "HSE06": {"method": {"name": "HSE06 supercell at one k-point, with the atoms relaxed from where r²SCAN left them after a search in PBEsol, and also from where the other hybrid did, and corrected for its size, with r²SCAN's changes of energy in a larger supercell of 168 atoms", "program": "Our DFT code, after the semilocal runs in VASP 6.6.1, with our own scripts for the search, the relaxations and the size correction", "known_error": "As it's run here, against 33 measured levels of 4d and 5d metals on a site (21 in Si or Ge), this method was 0.12 eV off on average, or 10% of the gap (32% at worst), and mostly too high, where guessing mid-gap is 26% off. Any that it didn't find in the gap (6) count as at its edge. That passed our mark. As it's run here, 19 levels of single donors were 0.10 eV from measured ones on average, or 32% of their mean depth. It gave no value for 1 more, which may be the harder ones. The tests of the method as it's run here weren't blind: the calculation, and our rules for which values count, were refined after results on those cases had been seen, though nothing was fitted to them. With an earlier build of VASP, no larger supercell and the atoms held, a blind test missed our pass mark on 20 donors, whose depths were 0.13 eV from measured ones on average (59% of the mean depth)."}, "values": {"host_band_gap_eV": 5.78, "stable_charges": [2, 1, -1, -3], "further_charges_may_be_stable": true, "transition_levels": [{"charges": "+2/+1", "above_valence_band_eV": 0.39, "below_conduction_band_eV": 5.4}, {"charges": "+1/-1", "above_valence_band_eV": 3.29, "below_conduction_band_eV": 2.49}, {"charges": "-1/-3", "above_valence_band_eV": 4.47, "below_conduction_band_eV": 1.31}]}}, "DD-RSH-CAM": {"method": {"name": "DD-RSH-CAM supercell at one k-point, with the atoms relaxed from where r²SCAN left them after a search in PBEsol, and also from where the other hybrid did, and corrected for its size, with r²SCAN's changes of energy in a larger supercell of 168 atoms", "program": "Our DFT code, after the semilocal runs in VASP 6.6.1, with our own scripts for the search, the relaxations and the size correction", "known_error": "As it's run here, against 31 measured levels of 4d and 5d metals on a site (21 in Si or Ge), this method was 0.17 eV off on average, or 13% of the gap (32% at worst), and mostly too high, where guessing mid-gap is 25% off. Any that it didn't find in the gap (6) count as at its edge. That passed our mark. It gave no value for 2 more. As it's run here, 20 levels of single donors were 0.15 eV from measured ones on average, or 50% of their mean depth, and mostly too deep. The tests of the method as it's run here weren't blind: the calculation, and our rules for which values count, were refined after results on those cases had been seen, though nothing was fitted to them. With an earlier build of VASP, no larger supercell and the atoms held, a blind test missed our pass mark on 17 donors, whose depths were 0.19 eV from measured ones on average (79% of the mean depth)."}, "values": {"host_band_gap_eV": 7.46, "stable_charges": [2, 1, -1, -3, -5], "further_charges_may_be_stable": true, "transition_levels": [{"charges": "+2/+1", "above_valence_band_eV": 1.25, "below_conduction_band_eV": 6.21}, {"charges": "+1/-1", "above_valence_band_eV": 4.29, "below_conduction_band_eV": 3.17}, {"charges": "-1/-3", "above_valence_band_eV": 5.43, "below_conduction_band_eV": 2.03}, {"charges": "-3/-5", "above_valence_band_eV": 7.12, "below_conduction_band_eV": 0.34}]}}}, "agreement": "The functionals r²SCAN, HSE06 and DD-RSH-CAM agree that this defect can turn positive (a donor level) or negative (an acceptor level), but not on its charges: in r²SCAN it is stable at a charge of +2, +1, 0, −1, −2 and −3; in HSE06 at +2, +1, −1 and −3; in DD-RSH-CAM at +2, +1, −1, −3 and −5. A level counts here however deep it is, and needn't dope the crystal. Further charges may be stable in HSE06 and DD-RSH-CAM. Of the levels that can be compared, (+2/+1) differs most: r²SCAN, HSE06 and DD-RSH-CAM put it 10%, 7% and 17% of the way up their gaps, and differ by 10% of the gap. These results aren't independent: the hybrids start from r²SCAN's structures and spins, or from each other's, and try no other charge, and r²SCAN takes HSE06's band edges.", "formation_energy_from_the_elements_in_mid_gap": {"about": "The guest comes from its element at 0 K, and any atom that it replaces returns to its own, so no compound limits their chemical potentials. The Fermi level is in the middle of HSE06's gap, and each method has its own lowest charge there. The elements have r²SCAN's structures and magnetic orders in each method, but for weak moments and moves worth under 0.05 eV, and any change that r²SCAN found in a larger supercell is added in each. Unless it's noted otherwise, the r²SCAN and rev-vdW-DF2 values are VASP's, shifted by our DFT code's difference from it on single points in r²SCAN. The HSE06 value comes from the same code and supercells as its levels, with no dispersion forces. The rev-vdW-DF2 value comes from single points in VASP on r²SCAN's structures and spins, at each charge within 0.5 eV of the lowest in r²SCAN. HSE06's and rev-vdW-DF2's formation energies haven't been checked against measurements. HSE06's value rests on elemental Nb, and a hybrid is poorly suited to a metal with partly filled d bands.", "r²SCAN": {"program": "VASP, shifted towards our DFT code", "charge": 1, "energy_eV": 1.16}, "HSE06": {"program": "our DFT code", "charge": 1, "energy_eV": 1.37, "by_charge_with_fermi_level_at_valence_band_top_eV": {"+2": -1.91, "+1": -1.52, "−1": 5.06, "−3": 14.0}}, "rev-vdW-DF2": {"program": "VASP, shifted towards our DFT code", "charge": 1, "energy_eV": 1.26}, "agreement": {"on_the_sign": "they agree", "spread_eV": 0.21, "spread_as_percent_of_the_mean_size": 17}}, "explaining_quantities": {"about": "These are for the first supercell, and the charges that came out stable, except those whose energy is only an estimate. Each functional relaxes from the last one's structure, and stops once it's predicted to gain under 8 meV more (16 in r²SCAN, after its first step), so distances may be a few hundredths of an Å off its own minimum, or still the last one's. One k-point can split bonds that should be equal, by as much as 6% for a soft centre in a narrow gap, and so a splitting of that size doesn't show a real distortion. A guest's move off its site may be false too. Orbitals are Kohn–Sham ones at the supercell's one k-point, which misses the band edges, and count from that functional's own valence-band top with no correction for the cell's charge, so they aren't transition levels. The nearest atoms needn't all be bonded.", "host_band_edges_on_r²SCAN's_structure_with_the_mean_potentials_aligned": {"r²SCAN": {"valence_band_top_eV": 0.0, "conduction_band_bottom_eV": 4.94}, "HSE06": {"valence_band_top_eV": -0.61, "conduction_band_bottom_eV": 5.17}}, "host_static_permittivity_in_r²SCAN_principal_values": [5.0, 5.1, 8.9], "r²SCAN": {"moments_and_shares": "within VASP's atomic spheres", "nearest_atoms_of_the_replaced_atom_Å": {"N": [1.21, 1.21]}, "by_charge": {"+2": {"nearest_atoms_Å": {"N": [1.77, 1.87]}, "guest_off_its_site_Å": 2.0, "largest_move_of_a_host_atom_Å": 0.91, "the_cell's_moment_μB": 1, "moment_on_the_guest_μB": -0.19, "highest_filled_orbital": {"eV": 0.0, "percent_on_the_guest": 0}, "lowest_empty_orbital": {"eV": 1.04, "percent_on_the_guest": 3}}, "+1": {"nearest_atoms_Å": {"N": [1.78, 1.79]}, "guest_off_its_site_Å": 1.2, "largest_move_of_a_host_atom_Å": 0.75, "the_cell's_moment_μB": 0, "highest_filled_orbital": {"eV": 0.28, "percent_on_the_guest": 7}, "lowest_empty_orbital": {"eV": 3.44, "percent_on_the_guest": 76}}, "0": {"nearest_atoms_Å": {"N": [1.81, 1.82, 2.25]}, "guest_off_its_site_Å": 1.22, "largest_move_of_a_host_atom_Å": 0.74, "the_cell's_moment_μB": 1, "moment_on_the_guest_μB": 0.07, "highest_filled_orbital": {"eV": 1.84, "percent_on_the_guest": 14}, "lowest_empty_orbital": {"eV": 2.99, "percent_on_the_guest": 23}}, "-1": {"nearest_atoms_Å": {"N": [1.84, 1.85, 2.24], "C": [2.17]}, "guest_off_its_site_Å": 1.23, "largest_move_of_a_host_atom_Å": 0.7, "the_cell's_moment_μB": 0, "highest_filled_orbital": {"eV": 2.17, "percent_on_the_guest": 14}, "lowest_empty_orbital": {"eV": 3.98, "percent_on_the_guest": 41}}, "-2": {"nearest_atoms_Å": {"N": [1.85, 1.89, 2.28, 2.3], "C": [2.18]}, "guest_off_its_site_Å": 1.25, "largest_move_of_a_host_atom_Å": 0.73, "the_cell's_moment_μB": 1, "moment_on_the_guest_μB": 0.05, "highest_filled_orbital": {"eV": 2.24, "percent_on_the_guest": 12}, "lowest_empty_orbital": {"eV": 3.25, "percent_on_the_guest": 20}}, "-3": {"nearest_atoms_Å": {"N": [1.83, 1.88], "C": [2.17, 2.27]}, "guest_off_its_site_Å": 1.3, "largest_move_of_a_host_atom_Å": 0.65, "the_cell's_moment_μB": 0, "highest_filled_orbital": {"eV": 2.39, "percent_on_the_guest": 20}, "lowest_empty_orbital": {"eV": 4.28, "percent_on_the_guest": 54}}}}, "HSE06": {"moments_and_shares": "Hirshfeld's and Voronoi's, in our DFT code", "nearest_atoms_of_the_replaced_atom_Å": {"N": [1.2, 1.2]}, "by_charge": {"+2": {"nearest_atoms_Å": {"N": [1.75, 1.87]}, "guest_off_its_site_Å": 1.99, "largest_move_of_a_host_atom_Å": 0.9, "the_cell's_moment_μB": 1, "moment_on_the_guest_μB": -0.16, "highest_filled_orbital": {"eV": -0.01, "percent_on_the_guest": 0}, "lowest_empty_orbital": {"eV": 1.94, "percent_on_the_guest": 4}}, "+1": {"nearest_atoms_Å": {"N": [1.77, 1.79]}, "guest_off_its_site_Å": 1.19, "largest_move_of_a_host_atom_Å": 0.75, "the_cell's_moment_μB": 0, "highest_filled_orbital": {"eV": 0.24, "percent_on_the_guest": 4}, "lowest_empty_orbital": {"eV": 4.42, "percent_on_the_guest": 54}}, "-1": {"nearest_atoms_Å": {"N": [1.83, 1.84, 2.23], "C": [2.16]}, "guest_off_its_site_Å": 1.22, "largest_move_of_a_host_atom_Å": 0.71, "the_cell's_moment_μB": 0, "highest_filled_orbital": {"eV": 2.25, "percent_on_the_guest": 9}, "lowest_empty_orbital": {"eV": 4.93, "percent_on_the_guest": 24}}, "-3": {"nearest_atoms_Å": {"N": [1.82, 1.88], "C": [2.17, 2.27]}, "guest_off_its_site_Å": 1.29, "largest_move_of_a_host_atom_Å": 0.66, "the_cell's_moment_μB": 0, "highest_filled_orbital": {"eV": 2.43, "percent_on_the_guest": 12}, "lowest_empty_orbital": {"eV": 5.21, "percent_on_the_guest": 33}}}}, "DD-RSH-CAM": {"moments_and_shares": "Hirshfeld's and Voronoi's, in our DFT code", "nearest_atoms_of_the_replaced_atom_Å": {"N": [1.19, 1.19]}, "by_charge": {"+2": {"nearest_atoms_Å": {"N": [1.72, 1.88]}, "guest_off_its_site_Å": 1.91, "largest_move_of_a_host_atom_Å": 0.8, "the_cell's_moment_μB": 1, "moment_on_the_guest_μB": -0.27, "highest_filled_orbital": {"eV": -0.04, "percent_on_the_guest": 0}, "lowest_empty_orbital": {"eV": 3.86, "percent_on_the_guest": 7}}, "+1": {"nearest_atoms_Å": {"N": [1.74, 1.78]}, "guest_off_its_site_Å": 1.18, "largest_move_of_a_host_atom_Å": 0.7, "the_cell's_moment_μB": 0, "highest_filled_orbital": {"eV": 0.26, "percent_on_the_guest": 4}, "lowest_empty_orbital": {"eV": 6.03, "percent_on_the_guest": 56}}, "-1": {"nearest_atoms_Å": {"N": [1.82, 1.82, 2.23], "C": [2.15]}, "guest_off_its_site_Å": 1.21, "largest_move_of_a_host_atom_Å": 0.71, "the_cell's_moment_μB": 0, "highest_filled_orbital": {"eV": 2.43, "percent_on_the_guest": 10}, "lowest_empty_orbital": {"eV": 6.62, "percent_on_the_guest": 31}}, "-3": {"nearest_atoms_Å": {"N": [1.81, 1.85], "C": [2.16]}, "guest_off_its_site_Å": 1.25, "largest_move_of_a_host_atom_Å": 0.68, "the_cell's_moment_μB": 0, "highest_filled_orbital": {"eV": 2.57, "percent_on_the_guest": 12}, "lowest_empty_orbital": {"eV": 6.78, "percent_on_the_guest": 33}}, "-5": {"nearest_atoms_Å": {"N": [1.84, 1.85], "C": [2.28, 2.28]}, "guest_off_its_site_Å": 1.5, "largest_move_of_a_host_atom_Å": 0.94, "the_cell's_moment_μB": 0, "highest_filled_orbital": {"eV": 2.97, "percent_on_the_guest": 10}, "lowest_empty_orbital": {"eV": 7.5, "percent_on_the_guest": 8}}}}}, "structure": {"host": {"relaxed_in": "r²SCAN", "relaxed_by": "our DFT code", "cell": {"a": 5.467, "b": 13.926, "c": 4.85}, "sites": [["Si", "8b", 0.097, 0.2023, 0], ["C", "4a", 0, 0, 0.0491], ["N", "8b", 0.0282, 0.0856, 0.0553], ["N", "8b", 0.1257, 0.228, 0.6543]], "starting_structure": "a calculated one from the Materials Project"}, "defect_in_r²SCAN": {"supercell_vectors_Å": [[10.935, 0.0, 0.0], [5.467, -6.963, -7.274], [5.467, 6.963, -7.274]], "the_16_nearest_atoms_from_the_guest_by_charge_Å": {"+2": [["N", -1.55, -0.86, 0.03], ["N", -0.84, 1.67, -0.05], ["N", 0.76, -0.33, 2.11], ["N", 0.77, -0.43, -2.11], ["N", 1.41, -2.31, 0.48], ["C", 0.83, 0.86, 2.48], ["C", 0.83, 0.75, -2.54], ["N", 2.91, -0.24, 0.0], ["Si", 1.33, -2.03, 2.2], ["Si", -2.37, -2.36, -0.23], ["N", 0.86, 2.03, 2.71], ["N", 0.84, 1.9, -2.83], ["Si", 0.35, -3.53, -0.24], ["C", 3.46, 0.87, 0.01], ["Si", 2.98, -1.94, -0.24], ["Si", 1.35, -2.07, -2.64]], "+1": [["N", 1.33, -1.19, -0.02], ["N", 0.85, 1.58, 0.01], ["N", -1.02, -0.65, 1.93], ["N", -0.98, -0.75, -1.93], ["C", -1.47, 0.35, -2.28], ["C", -1.47, 0.44, 2.33], ["Si", 0.73, -2.78, -0.19], ["N", -0.85, -2.91, 0.55], ["Si", -0.98, -2.44, 2.19], ["N", -1.88, 1.45, -2.47], ["Si", 1.61, 3.1, -0.17], ["N", -1.85, 1.54, 2.6], ["N", 0.45, -3.08, -1.85], ["Si", -0.99, -2.49, -2.55], ["N", 0.49, -2.81, 2.99], ["N", -2.27, 3.48, 0.58]], "0": [["N", 0.95, 1.53, 0.12], ["N", 1.33, -1.24, 0.0], ["N", -0.93, -0.87, -1.85], ["N", -1.03, -0.74, 1.93], ["C", -1.28, 0.38, -1.91], ["C", -1.45, 0.36, 2.34], ["Si", 0.76, -2.81, -0.19], ["N", -0.81, -3.04, 0.58], ["N", -1.86, 1.3, -2.52], ["Si", 1.66, 3.04, -0.13], ["Si", -0.94, -2.52, 2.2], ["N", -1.8, 1.46, 2.63], ["Si", -0.96, -2.51, -2.52], ["N", 0.47, -3.18, -1.84], ["N", -2.23, 3.39, 0.6], ["N", 0.54, -2.87, 3.01]], "-1": [["N", -1.02, -1.52, 0.22], ["N", -1.35, 1.26, 0.02], ["C", 1.18, -0.42, -1.77], ["N", 0.96, 0.92, -1.81], ["N", 1.05, 0.8, 1.96], ["C", 1.46, -0.3, 2.37], ["Si", -0.77, 2.79, -0.19], ["N", 0.79, 3.12, 0.59], ["N", 1.84, -1.18, -2.6], ["Si", -1.67, -3.01, -0.11], ["Si", 0.92, 2.58, 2.19], ["N", 1.8, -1.41, 2.66], ["Si", 0.97, 2.5, -2.49], ["N", -0.46, 3.22, -1.83], ["N", 2.21, -3.34, 0.62], ["N", -0.54, 2.9, 3.02]], "-2": [["N", -1.14, -1.45, 0.12], ["N", -1.32, 1.35, 0.08], ["C", 1.19, -0.36, -1.79], ["N", 0.94, 0.97, -1.84], ["N", 1.03, 0.91, 1.85], ["C", 1.3, -0.34, 1.93], ["Si", -0.79, 2.87, -0.21], ["N", 1.81, -1.12, -2.65], ["N", 0.75, 3.29, 0.55], ["Si", -1.73, -2.96, -0.17], ["N", 1.81, -1.26, 2.63], ["Si", 0.89, 2.61, 2.12], ["Si", 0.93, 2.55, -2.54], ["N", -0.51, 3.25, -1.88], ["N", 2.17, -3.26, 0.56], ["N", -0.57, -4.1, 0.54]], "-3": [["N", -1.12, -1.45, 0.09], ["N", -1.29, 1.36, 0.2], ["C", 1.17, -0.25, -1.82], ["C", 1.16, -0.01, 1.95], ["N", 0.95, 1.08, -1.86], ["Si", -0.82, 2.88, -0.18], ["N", 1.36, 1.17, 2.53], ["N", 1.58, -1.12, 2.53], ["N", 1.76, -1.02, -2.7], ["Si", -1.77, -2.93, -0.17], ["N", 0.72, 3.3, 0.58], ["Si", 0.9, 2.73, 2.21], ["Si", 0.87, 2.65, -2.53], ["N", -0.6, 3.29, -1.87], ["N", 2.11, -3.16, 0.56], ["Si", 1.93, -2.7, 2.24]]}}}, "notes": {"on all the methods": ["Charges from +2 to −5 were calculated, in a supercell of 84 atoms whose images lie 10.9 Å apart. There, at one mean-value k-point, away from Γ, VASP relaxed 142 defect structures with PBEsol, and then, with r²SCAN, the best at each charge that the defect held. A relaxation stops, often at its first step in the second functional, once it is predicted to gain under 4 meV more in the first or 8 meV in the second (16 after its first step), and that gain is counted. One that runs out of steps may have up to 50 meV left. The size correction (after Kumagai and Oba) uses a static permittivity of 5.0 to 8.9 by axis. Of the structures in PBEsol, 84 began from random distortions, at charges of +2, +1, 0, −1, −2, −3 and −5, and two of these came to no usable end. Where PBEsol left other forms near the best there, the lowest few were relaxed in r²SCAN too. Last, ten in PBEsol began from the best structure of a nearby charge. That stage, with its finds carried to nearby charges, lowered the first supercell's own state by 0.39 eV at +2, 0.23 eV at −1 and 0.14 eV at −2. Since the first supercell's size can decide between close structures, two more of them, at charges of −1 and −3, were relaxed in r²SCAN in a larger one too. So was one that came of relaxing a winner's structure at a nearby charge in the first supercell, at a charge of −2. For the charge −3 such a structure lies 0.12 eV (2% of HSE06's gap) below the earlier choice there, and 0.05 eV below it in the first supercell. It takes that one's place in both cells. A structure that was replaced didn't go on to the hybrids, in which it could be the lower.", "Only the nearest neighbours are listed, so longer bonds may be left out.", "Every value leaves out spin–orbit coupling, which in r²SCAN hardly changes the host's gap.", "The host was relaxed with its symmetry kept. On a coarser k-mesh that both codes took, VASP's gap with the supercell's PAW files differs from our DFT code's in HSE06 by +0.001 eV (+0.0%), and in DD-RSH-CAM by +0.026 eV (+0.4%).", "DD-RSH-CAM's share of exact exchange comes from the electronic permittivity in r²SCAN, and wasn't made self-consistent. Fitted to the screening in the random-phase approximation on r²SCAN's bands, its inverse range is 1.31 Å⁻¹.", "The search can still miss a lower structure. In 91 settled defects of a random sample, twelve further random starting structures at each charge that they held lowered the least energy at some Fermi level by over 0.1 eV in 11, in r²SCAN's first supercell. The median of those falls was 0.4 eV (17% of the gap), and the largest 1.9 eV. Counting unstable charges too, 27 of 424 states fell by over 0.1 eV. This record's values include no such further random structures.", "At a charge of +2, −1 and −2, the stage with random starts replaced the search's earlier state, for a gain of under 0.5 eV. That earlier state may not have gone on to any larger supercell or hybrid, where it could be the lower. ", "To scale any error here, 0.1 eV is 1.7% of this crystal's gap in HSE06. The tests and other runs of ours that the methods' notes cite mostly used earlier builds of the programs."], "on r²SCAN": ["Aligned by the mean electrostatic potential, HSE06's valence-band top lies 0.61 eV below r²SCAN's, and its conduction-band bottom 0.23 eV above r²SCAN's, whose gap is 4.94 eV with the supercell's settings. Unless it is said below, a deep level stays put while those edges move, so its depth changes by that edge's shift.", "With r²SCAN, VASP also relaxed the states that are stable or nearly so in a larger supercell, of 168 atoms whose images lie 13.9 Å apart, and corrected them likewise. That changed their energies by −0.23 eV at +2, −0.16 eV at +1, −0.15 eV at 0, −0.13 eV at −1, −0.15 eV at −2 and −0.14 eV at −3. The results include those changes, while the structures and the relaxation that follows a capture are the first cell's. Any other charge takes the change of the nearest one that was repeated, or of that one's earlier structure where the larger cell chose another. Counting from the valence-band top, and with the structures that the larger cell chose, the first cell alone gave (+2/+1) at 0.54 eV; (+1/0) at 3.22 eV; (0/−1) at 3.31 eV; (−1/−2) at 4.46 eV; (−2/−3) at 4.51 eV. A still larger cell might move the formation energy by up to as much again, either way.", "At a charge of +1, it has 2 N at 1.79 Å, where C had 2 N at 1.20 Å, and lies 1.2 Å off the site, and 2 N atoms have moved 0.6 to 0.8 Å towards the defect's site. At a charge of 0, with one unpaired electron and 76% of the atoms' spin on two N, one C and one Nb, it has 2 N at 1.82 Å, where C had 2 N at 1.20 Å, and lies 1.2 Å off the site, and 2 N atoms have moved 0.6 to 0.7 Å towards the defect's site. At a charge of +2, with one unpaired electron and 82% of the atoms' spin on two N and one Nb, it has 2 N at 1.77 to 1.87 Å, where C had 2 N at 1.20 Å, and lies 2.0 Å off the site, and one N atom has moved 0.9 Å off its site. At a charge of −1, it has 2 N at 1.84 Å and 1 C at 2.17 Å, where C had 2 N at 1.20 Å, and lies 1.2 Å off the site, and 2 N atoms have moved 0.6 to 0.7 Å towards the defect's site. At a charge of −2, with one unpaired electron and 77% of the atoms' spin on one C and three N, it has 2 N at 1.85 to 1.89 Å and 1 C at 2.18 Å, where C had 2 N at 1.20 Å, and lies 1.3 Å off the site, and 2 N atoms have moved 0.6 to 0.7 Å towards the defect's site.", "At a charge of −5 it or the atoms near it can rearrange, but the best such structure that was found misses being stable by 0.59 eV where it comes nearest: it has 2 N at 1.87 Å and 2 C at 2.28 Å, where C had 2 N at 1.20 Å, and lies 1.5 Å off the site, and one C atom has moved 1.0 Å towards the defect's site.", "By these energies the crystal can't form from N₂ at 1000 K and 1 bar (−1.03 eV for N), so, of the growths that its competing phases allow, the one that needs the least of that gas is taken, whether or not it is the best. These energies put the crystal 82 meV per atom above its competing phases of other formulas, so it is taken as level with them, which narrows the chemical potentials' range or fixes them.", "At a charge of 0 the defect can capture a hole from the valence-band top, which frees 3.23 eV. The atoms then move, by 2.1 amu^½ Å in mass-weighted distance, and give 1.71 eV to phonons, so the emission peaks at 1.53 eV. Of that relaxation, 0.23 eV is the correction for the cell's size, mostly for the ions' polarisation beyond it. The motion and its forces are only those within the cell. By the forces that set off that motion, the phonons' mean energy is 84 meV, and so the Huang–Rhys factor is 20. That makes the band 0.89 eV wide at half its height in the cold, and 0.93 eV at 300 K. The two states' parabolas cross 0.34 eV up, which is the classical barrier to capture without light. Any error in HSE06's gap passes into these energies. Stiff modes rule the phonons' mean energy, so the Huang–Rhys factor is a lower bound. This isn't the light of a transition within Nb's own d or f shells, which wasn't calculated. The hole is taken from its band's edge, though by this method it first traps itself in this crystal, by 0.30 eV, which would lower the zero-phonon line by as much. In our tests of an earlier version of this method in GaN, emission peaks were 0.15 to 0.9 eV too low, or 4 to 26% of its gap.", "Where Nb has a partly filled d or f shell, its levels are less sure, since r²SCAN misplaces such a shell.", "With the Fermi level less than 0.23 eV below the conduction-band bottom its energy is below zero, so it would form until it had pushed the Fermi level back. No growth is in equilibrium with so unstable a crystal. ", "The supercell's shape and volume were held, and the strain around this Nb reaches its images, so the formation energies may be too high or too low.", "The size correction reaches 5.5 eV in the first supercell, so the energy at a charge of −3, −4 and −5 is less sure. The level (+2/+1) lies inside r²SCAN's own valence band, and would leave the gap if it moved with that edge to HSE06's. By this method, the last electron at a charge of −2 and −3 is bound hardly more deeply, if at all, than one that traps itself in the perfect crystal, which gains 1.38 eV with its self-interaction avoided. So it may belong or pass to the host, and those charges may not be stable. The charges 0 and −2 are stable by 0.05 eV at most, which is within this method's error, so they may not all be stable. Its structure at a charge of −3 isn't described here, and may differ by bonds that are broken or made. HSE06 often makes so wide a gap too narrow, by a few tenths of an eV or, in the widest, by over 2 eV, so levels may lie further from one edge or both than is given, and one just inside the true gap may be missed. The edges' error also passes into the formation energies of charged states, and of those with a shallow or localised carrier.", "The chemical potentials rest on energies at 0 K in r²SCAN, by our DFT code, of the elements, the host and any competing phases, each relaxed within its symmetry and searched for lower magnetic states in small cells. Those phases were picked from lists of known and predicted crystals by earlier calculations and learned potentials' estimates, so one may have been missed. Unmeasured cells that seem to be only the host with a little of the guest weren't counted.", "The formation energy depends only on the difference between the two chemical potentials, and other pairs may give the same.", "The potentials depend on a compound of which our lists have no measured structure. If it isn't really so stable, the defect would usually cost less.", "At a charge of +2 it has moved so far that it is really an interstitial beside a vacancy."], "on HSE06": ["Our DFT code then relaxed the perfect cell and nine of the defect's structures in HSE06, on the same lattice. The perfect cell's atoms moved by up to 0.01 Å, which gained 0.07 eV, and the defect's structures were given the same moves beforehand. The valence-band top and the gap of 5.78 eV are HSE06's by our DFT code for the crystal's own cell, whose atoms were relaxed likewise, but on a k-mesh and with its symmetry kept. That widened the gap by 0.01 eV.", "At each structure's end our DFT code searched for a lower electronic state, with the net spin free. The atoms were held in that search, so it can miss a state that is lower only once they have moved. For the states that count it found none more than 0.03 eV lower.", "At a charge of +2 the defect was also relaxed from the structure and spin that it has in DD-RSH-CAM, which gave no clearly lower state that it holds tightly.", "With r²SCAN, VASP also relaxed the states that are stable or nearly so in a larger supercell, of 168 atoms whose images lie 13.9 Å apart, and corrected them likewise. That changed their energies by −0.23 eV at +2, −0.16 eV at +1, −0.15 eV at 0, −0.13 eV at −1, −0.15 eV at −2 and −0.14 eV at −3. HSE06 wasn't run in that cell, and its energies at those charges are given the same changes. Any other charge takes the change of the nearest one that was repeated, or of that one's earlier structure where the larger cell chose another.", "As the Fermi level rises through the gap, the defect's charge goes from +2 to +1, then −1, then −3. (+2/+1) lies 0.39 eV above the valence-band top and 5.40 eV below the conduction-band bottom. (+1/−1) lies 3.29 eV above the valence-band top and 2.49 eV below the conduction-band bottom. It takes more than one electron at once, but there the charge 0 lies 0.02 eV higher, so near that a negative U isn't shown. (−1/−3) lies 4.47 eV above the valence-band top and 1.31 eV below the conduction-band bottom. It takes more than one electron at once, but there the charge −2 lies 0.04 eV higher, so near that a negative U isn't shown.", "Counting from the valence-band top, the study from r²SCAN's energies, in HSE06's gap of 5.77 eV on r²SCAN's structure, has (+2/+1) at 0.60 eV; (+1/0) at 3.23 eV; (0/−1) at 3.33 eV; (−1/−2) at 4.44 eV; (−2/−3) at 4.52 eV.", "At a charge of +1, it has 2 N at 1.78 Å, where C had 2 N at 1.20 Å, and lies 1.2 Å off the site, and 2 N atoms have moved 0.6 to 0.7 Å towards the defect's site. At a charge of +2, with one unpaired electron and 70% of the atoms' spin on two N, it has 2 N at 1.75 to 1.87 Å, where C had 2 N at 1.20 Å, and lies 2.0 Å off the site, and one N atom has moved 0.9 Å off its site. At a charge of −1, it has 3 N at 1.83 to 2.23 Å and 1 C at 2.16 Å, where C had 2 N at 1.20 Å, and lies 1.2 Å off the site, and 2 N atoms have moved 0.7 Å towards the defect's site. At a charge of −3, it has 2 N at 1.82 to 1.88 Å and 1 C at 2.17 Å, where C had 2 N at 1.20 Å, and lies 1.3 Å off the site.", "At a charge of −5 it can rearrange, but the best such structure that was found misses being stable by 0.65 eV where it comes nearest: it has 2 N at 1.86 Å, where C had 2 N at 1.20 Å, and lies 1.5 Å off the site, and one C atom has moved 1.0 Å towards the defect's site.", "The defect's own relaxation in HSE06 gained 0.04 eV at +2, 0.03 eV at +1, 0.03 eV at 0, 0.03 eV at −1, 0.02 eV at −2, 0.02 eV at −3, 0.22 eV at −4 and 0.02 eV at −5.", "The following capture's numbers are only for information, and aren't settled, since one of its two states isn't counted as stable. At a charge of −1 the defect can capture a hole from the valence-band top, which frees 3.27 eV. The atoms then move, by 1.5 amu^½ Å in mass-weighted distance, and give 1.03 eV to phonons, so the emission peaks at 2.24 eV. Of that relaxation, 0.25 eV is the correction for the cell's size, mostly for the ions' polarisation beyond it. The motion and its forces are only those within the cell. By the forces that set off that motion, the phonons' mean energy is 113 meV, and so the Huang–Rhys factor is 9.1. That makes the band 0.80 eV wide at half its height in the cold, and 0.82 eV at 300 K. The two states' parabolas cross 1.2 eV up, which is the classical barrier to capture without light. Any error in HSE06's gap passes into these energies. This capture is at the level (0/−1), 3.27 eV above the valence-band top and 2.51 eV below the conduction-band bottom. That isn't among the levels above, since the state at a charge of 0 misses being stable by 0.02 eV where it comes nearest. In that state, with one unpaired electron and 63% of the atoms' spin on one C, one N and one Nb, it has 2 N at 1.80 Å, where C had 2 N at 1.20 Å, and lies 1.2 Å off the site, and 2 N atoms have moved 0.7 Å towards the defect's site.", "Where Nb has a partly filled d or f shell, its levels are less sure, since its starting structures and spins come from semilocal functionals, and a hybrid too can misplace such a shell.", "In the study in r²SCAN, the last electron at a charge of −3 is bound hardly more deeply, if at all, than one that traps itself in the perfect crystal, which gains 1.38 eV with its self-interaction avoided. So it may belong or pass to the host, and that charge may not be stable. HSE06 often makes so wide a gap too narrow, by a few tenths of an eV or, in the widest, by over 2 eV, so levels may lie further from one edge or both than is given, and one just inside the true gap may be missed.", "The search can miss holes that are trapped on separate anions, and the hybrid was given a further start for them only where its notes say so, on one choice of atoms. So a state with several holes may lie lower than any here, by some tenths of an eV or more, which would move or add levels on the valence band's side.", "At a charge of +2 it has moved so far that it is really an interstitial beside a vacancy."], "on DD-RSH-CAM": ["Our DFT code then relaxed the perfect cell and nine of the defect's structures in DD-RSH-CAM, on the same lattice. The perfect cell's atoms moved by up to 0.05 Å, which gained 0.36 eV, and the defect's structures were given the same moves beforehand. The valence-band top and the gap of 7.46 eV are DD-RSH-CAM's by our DFT code for the crystal's own cell, whose atoms were relaxed likewise, but on a k-mesh and with its symmetry kept. That widened the gap by 0.04 eV. DD-RSH-CAM's share of exact exchange falls from 100% at short range to 30% at long range, which is the inverse of the crystal's electronic permittivity, and is half way between at 0.4 Å.", "At each structure's end our DFT code searched for a lower electronic state, with the net spin free. The atoms were held in that search, so it can miss a state that is lower only once they have moved. For the states that count it found none more than 0.03 eV lower.", "At a charge of +2 the defect was also relaxed from the structure and spin that it has in HSE06, which gave no clearly lower state that it holds tightly.", "With r²SCAN, VASP also relaxed the states that are stable or nearly so in a larger supercell, of 168 atoms whose images lie 13.9 Å apart, and corrected them likewise. That changed their energies by −0.23 eV at +2, −0.16 eV at +1, −0.15 eV at 0, −0.13 eV at −1, −0.15 eV at −2 and −0.14 eV at −3. DD-RSH-CAM wasn't run in that cell, and its energies at those charges are given the same changes. Any other charge takes the change of the nearest one that was repeated, or of that one's earlier structure where the larger cell chose another.", "As the Fermi level rises through the gap, the defect's charge goes from +2 to +1, then −1, then −3, then −5. (+2/+1) lies 1.25 eV above the valence-band top and 6.21 eV below the conduction-band bottom. (+1/−1) lies 4.29 eV above the valence-band top and 3.17 eV below the conduction-band bottom. It takes more than one electron at once, but there the charge 0 lies 0.04 eV higher, so near that a negative U isn't shown. (−1/−3) lies 5.43 eV above the valence-band top and 2.03 eV below the conduction-band bottom. It takes more than one electron at once (negative U), and there the charge −2 lies 0.11 eV higher. (−3/−5) lies 7.12 eV above the valence-band top and 0.34 eV below the conduction-band bottom. It takes more than one electron at once (negative U), and there the charge −4 lies 0.57 eV higher.", "Counting from the valence-band top, the study from r²SCAN's energies, in HSE06's gap of 5.8 eV, has (+2/+1) at 0.60 eV; (+1/0) at 3.23 eV; (0/−1) at 3.33 eV; (−1/−2) at 4.44 eV; (−2/−3) at 4.52 eV. That puts (+2/+1) 5.17 eV, (+1/0) 2.54 eV, (0/−1) 2.45 eV, (−1/−2) 1.33 eV and (−2/−3) 1.25 eV below HSE06's conduction-band bottom.", "At a charge of +1, it has 2 N at 1.74 to 1.78 Å, where C had 2 N at 1.19 Å, and lies 1.2 Å off the site, and 2 N atoms have moved 0.6 to 0.7 Å towards the defect's site. At a charge of +2, with one unpaired electron and 70% of the atoms' spin on two N, it has 2 N at 1.72 to 1.88 Å, where C had 2 N at 1.19 Å, and lies 1.9 Å off the site, and 2 N atoms have moved 0.6 to 0.8 Å off their sites. At a charge of −1, it has 2 N at 1.82 Å and 1 C at 2.15 Å, where C had 2 N at 1.19 Å, and lies 1.2 Å off the site, and one C atom has moved 0.7 Å towards the defect's site. At a charge of −3, it has 2 N at 1.81 to 1.85 Å and 1 C at 2.16 Å, where C had 2 N at 1.19 Å, and lies 1.3 Å off the site. At a charge of −5, it has 2 N at 1.85 Å, where C had 2 N at 1.19 Å, and lies 1.5 Å off the site, and one C atom has moved 0.9 Å towards the defect's site.", "The defect's own relaxation in DD-RSH-CAM gained 0.27 eV at +2, 0.14 eV at +1, 0.15 eV at 0, 0.17 eV at −1, 0.16 eV at −2, 0.16 eV at −3, 0.54 eV at −4 and 0.17 eV at −5.", "The following capture's numbers are only for information, and aren't settled, since one of its two states isn't counted as stable. At a charge of −1 the defect can capture a hole from the valence-band top, which frees 4.25 eV. The atoms then move, by 1.3 amu^½ Å in mass-weighted distance, and give 1.09 eV to phonons, so the emission peaks at 3.16 eV. Of that relaxation, 0.25 eV is the correction for the cell's size, mostly for the ions' polarisation beyond it. The motion and its forces are only those within the cell. By the forces that set off that motion, the phonons' mean energy is 118 meV, and so the Huang–Rhys factor is 9.3. That makes the band 0.84 eV wide at half its height in the cold, and 0.85 eV at 300 K. The two states' parabolas cross 2.3 eV up, which is the classical barrier to capture without light. Any error in DD-RSH-CAM's gap passes into these energies. This capture is at the level (0/−1), 4.25 eV above the valence-band top and 3.21 eV below the conduction-band bottom. That isn't among the levels above, since the state at a charge of 0 misses being stable by 0.04 eV where it comes nearest. In that state, with one unpaired electron and 75% of the atoms' spin on one C, two N and one Nb, it has 2 N at 1.79 Å, where C had 2 N at 1.19 Å, and lies 1.2 Å off the site.", "Where Nb has a partly filled d or f shell, its levels are less sure, since its starting structures and spins come from semilocal functionals, and a hybrid too can misplace such a shell. At a charge of −5 the correction for the cell's size is 6.3 eV. It takes the charge as a point, and hasn't been tested here at so high a charge, so what rests on that state is less sure than usual.", "In the study in r²SCAN, the last electron at a charge of −3 and −5 is bound hardly more deeply, if at all, than one that traps itself in the perfect crystal, which gains 1.38 eV with its self-interaction avoided. So it may belong or pass to the host, and those charges may not be stable.", "The search can miss holes that are trapped on separate anions, and the hybrid was given a further start for them only where its notes say so, on one choice of atoms. So a state with several holes may lie lower than any here, by some tenths of an eV or more, which would move or add levels on the valence band's side."]}, "run_times": ["HSE06 single point, with a search for lower states, in our DFT code, 2 runs (84 atoms): 262 to 419 s each on 8 vCPUs (AMD EPYC, Intel Xeon).", "HSE06 relaxation, with a search for lower states, in our DFT code, 11 runs (84 atoms): 236 to 2,895 s each on 8 vCPUs (AMD EPYC, Intel Xeon).", "HSE06 band edges of the host in our DFT code (14 atoms): 15 s on 16 vCPUs (AMD EPYC).", "HSE06 relaxation of the host's own cell in our DFT code (14 atoms): 46 s on 8 vCPUs (Intel Xeon).", "HSE06 band edges of the host in our DFT code (14 atoms): 40 s on 8 vCPUs (AMD EPYC).", "DD-RSH-CAM single point, with a search for lower states, in our DFT code, 2 runs (84 atoms): 283 to 610 s each on 8 vCPUs (AMD EPYC, Intel Xeon).", "DD-RSH-CAM relaxation, with a search for lower states, in our DFT code, 12 runs (84 atoms): 471 to 4,557 s each on 8 vCPUs (AMD EPYC, Intel Xeon).", "DD-RSH-CAM band edges of the host in our DFT code (14 atoms): 22 s on 16 vCPUs (AMD EPYC).", "DD-RSH-CAM relaxation of the host's own cell in our DFT code (14 atoms): 86 s on 8 vCPUs (AMD EPYC).", "DD-RSH-CAM band edges of the host in our DFT code (14 atoms): 120 s on 8 vCPUs (Intel Xeon).", "HSE06 single point of a reference in our DFT code, 2 runs (1 to 4 atoms): 21 to 26 s each on 8 vCPUs (AMD EPYC).", "r²SCAN single point, with a search for lower states, in our DFT code, 7 runs (84 atoms): 35 to 314 s each on 8 vCPUs (AMD EPYC, Intel Xeon).", "r²SCAN single point of a reference in our DFT code, 2 runs (1 to 4 atoms): 4 to 9 s each on 8 vCPUs (AMD EPYC, Intel Xeon).", "G₀W₀ of the host in our DFT code (14 atoms): 20 s on 16 vCPUs (Intel Xeon).", "G₀W₀ of a doped supercell in our DFT code, 3 runs (84 atoms): 51 to 138 s each on 16 vCPUs (AMD EPYC, Intel Xeon)."]}